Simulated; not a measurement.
{"formula": "Ag3PO4", "space_group": "I-42m", "property": "piezoelectric response", "method": {"name": "r²SCAN, from the Berry phases and stresses of strained cells, the Born charges and the vibrations at Γ, at 0 K", "program": "dft", "known_error": "In our tests of r²SCAN on three crystals like wurtzite, d₃₃ was 2 to 20% from the measured one, and a soft crystal's coefficients, or those whose electrons' and atoms' parts largely cancel, can be much further off."}, "notes": ["The remaining notes are on the crystal's structure and ground state.", "r²SCAN puts Cu's and Ag's filled d levels too high, so such a compound's gap is typically 0.8 to 1.5 eV too narrow, and can close."], "caution": "The crystal's structure or ground state is in some doubt; see the notes after the results.", "structure": {"cell": {"a": 4.874, "c": 9.634}, "sites": [["Ag", "2a", 0, 0, 0], ["Ag", "4d", 0, 0.5, 0.25], ["P", "2b", 0, 0, 0.5], ["O", "8i", 0.1831, 0.1831, 0.4074]], "relaxed_in": "r²SCAN", "starting_structure": "a calculated one from the Open Quantum Materials Database"}, "values": {"largest_longitudinal_e_C_per_m2": null, "largest_longitudinal_d_pC_per_N": null, "largest_shear_d_pC_per_N": null, "size_of_hydrostatic_d_pC_per_N": null, "largest_longitudinal_g_mV_m_per_N": null, "largest_thickness_coupling_k2_percent": null, "largest_shear_thickness_coupling_k2_percent": null, "largest_clamped_film_e31f_C_per_m2": null, "largest_harvesting_figure_GPa": null, "e_C_per_m2": null, "d_pC_per_N": null}, "ground_state": {"method": "r²SCAN", "program": "dft", "energy_above_hull_meV_per_atom": 35, "magnetic_order": "none"}, "notes_on_the_results": {"notes": ["No reliable coefficients were found. A vibration at Γ is imaginary, at 34i cm⁻¹, so in r²SCAN the crystal would distort, unless zero-point motion or heat holds it. The response to a strain is given only at a minimum. That vibration's kinetic energy is 87% Ag. Moving the atoms along the vibration at 34i cm⁻¹ would lower the space group to Fmm2.", "The remaining notes are on the crystal's structure and ground state.", "The crystal lies 35 meV per atom above another structure of this formula, one built by analogy with a form of Ag₃VO₄, in space group C2/c.", "Another structure of this formula, a measured one (COD 1007043) in space group P-43n, lies 23 meV per atom below the crystal."]}, "run_times": {"this_property": ["r²SCAN DFPT Γ-point phonons, permittivity and Born charges with their ground state (8 atoms, 200 k-points, further k-points of its own for the field's response): 42 s on 16 vCPUs (Intel Xeon)."]}}